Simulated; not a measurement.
{"formula": "Rb2YPaSe4", "space_group": "P2/m", "property": "plasma frequency and Fermi velocity", "method": {"name": "r²SCAN+rVV10", "program": "The DFT code and BoltzTraP2 26.3.1", "known_error": "In our tests on 28 metals, its plasma frequencies missed the measured ones by 13% in the median and were mostly too high, most of all in the magnets Fe and FeSn, at 1.7 and 2.6 times the measured."}, "notes": ["BoltzTraP2 interpolated the bands from 326 irreducible k-points. The sums over the Fermi surface are at 300 K, without spin–orbit coupling. The plasma frequency is Drude's, unscreened. All electrons are taken to have one mean free path λ, which isn't calculated. Correlations that make electrons heavier are left out.", "In reality an actinide's 5f bands are much changed by spin–orbit coupling and by correlation, which are left out, so these figures are only a rough guide wherever those bands reach the Fermi level.", "These are the figures of the magnetic order that is given, and can change much with that order.", "The remaining notes are on the crystal's structure and ground state.", "Few compounds of Pa have been made, so a missing competing phase is likelier than usual.", "A partly filled 5f shell has several states in r²SCAN, and a calculation can end in one that is up to 0.1 eV per atom above the lowest, with another gap and another ranking of the magnetic orders.", "r²SCAN puts the filled 5f levels of protactinium too high and the empty ones too low, which can close a gap.", "r²SCAN+rVV10 can give a metal moments that are too large, or that the real one lacks, and can choose the wrong order."], "caution": "The crystal's structure or ground state is in some doubt; see the notes after the results.", "structure": {"cell": {"a": 7.354, "b": 4.19, "c": 8.3, "beta": 106.8}, "sites": [["Rb", "1a", 0, 0, 0], ["Rb", "1e", 0.5, 0.5, 0], ["Y", "1f", 0, 0.5, 0.5], ["Pa", "1g", 0.5, 0, 0.5], ["Se", "2m", 0.2301, 0, 0.6998], ["Se", "2n", 0.2603, 0.5, 0.2968]], "relaxed_in": "r²SCAN+rVV10", "starting_structure": "a calculated one from the Alexandria database"}, "values": {"plasma_frequency_eV": 0.71, "rms_fermi_velocity_1e5_m_per_s": 1.14, "resistivity_times_mean_free_path_1e-16_ohm_m2": 160, "lowest_plasma_frequency_eV": 0.62, "highest_plasma_frequency_eV": 0.78, "resistivity_times_mean_free_path_along_best_axis_1e-16_ohm_m2": 130, "resistivity_times_mean_free_path_along_worst_axis_1e-16_ohm_m2": 219}, "ground_state": {"method": "r²SCAN+rVV10", "program": "dft", "energy_above_hull_meV_per_atom": 30, "magnetic_order": "antiferromagnetic"}, "notes_on_the_results": {"notes": ["The plasma frequency is 0.78 eV at 13° from [10−1], 0.72 along b and 0.62 at 6° from [101], with a root mean square of 0.71. On their own k-mesh, these sums have 0.45 states per eV and atom at the Fermi level.", "The resistivity times λ is 130 × 10⁻¹⁶ Ω m² along b, 153 at 16° from [10−1] and 219 at 8° from [101], with a harmonic mean of 160.", "The remaining notes are on the crystal's structure and ground state.", "The ground state's moments on protactinium are the spins alone, without the orbital moments that spin–orbit coupling brings. The real moments on protactinium, and their order, may be quite different, or they may vanish."]}, "run_times": {"this_property": ["r²SCAN+rVV10 single point with band energies, 5 runs (16 atoms, 180 k-points, spin-polarised): from 81 s (bands at 50 k-points) to 2.9 min (bands at 320 k-points) on 16 vCPUs (Intel Xeon), summing to 12 min.", "BoltzTraP2, band interpolation and Boltzmann transport, 3 runs (16 atoms, 12 bands): from 3 s (50 irreducible k-points) to 4 s (126 irreducible k-points) on 4 vCPUs (AMD EPYC), summing to 10 s.", "Together these used 3.1 vCPU-hours."]}}